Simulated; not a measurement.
{"formula": "Cu2O3", "space_group": "R-3c", "property": "surface energy and band edges", "of": {"face": "(0 0 0 1)", "termination": "Cu, with 3 O at 0.92 Å beneath it as cut"}, "method": {"name": "r²SCAN on a slab, with HSE06 for the band edges that are marked so", "program": "dft", "known_error": "Magnets with a gap are untested, and on ten faces of other crystals ionisation energies were on average 0.8 eV too low in r²SCAN and 0.4 eV off in HSE06, and up to 1.7 and 1.1 too low."}, "notes": ["The slab was started in the crystal's magnetic order, and no other was tried at the face.", "The band edges are the crystal's own, and leave out the face's states in the gap.", "The moments are sizes, for each element's outermost atoms, however deep those lie. Each is within a sphere whose radius is about 0.4 of its atom's shortest bond, so a change in that bond at the face changes the value by that alone.", "The cut breaks 28.7 Cu–O (2.00 Å) bonds per nm², for the two new faces together.", "The slab's atoms weren't shaken in DFT, so any distortion that orders the orbitals at the face may have been missed. In our tests with a U on six faces whose ions have a choice of orbitals, shaking lowered two surface energies, by 12 and 23%.", "The slab is bare and stoichiometric. A learned potential (PET-OMat) chose its cut and starting positions, from which r²SCAN relaxed it, with its middle held. A reconstruction may have been missed.", "The remaining notes are on the crystal's structure and ground state.", "r²SCAN can choose the wrong magnetic order, or give one to a crystal that really has none."], "caution": "The crystal's structure or ground state is in some doubt; see the notes after the results.", "structure": {"cell": {"a": 4.915, "c": 13.437}, "sites": [["Cu", "12c", 0, 0, 0.1521], ["O", "18e", 0.3055, 0, 0.25]], "relaxed_in": "r²SCAN", "starting_structure": "a calculated one from the Alexandria database", "slab": {"atoms": 50, "thickness_A": 22.4, "surface_cell": {"a": 4.92, "b": 4.92, "gamma": 120.0}}}, "values": {"surface_energy_J_per_m2": 1.18, "ionisation_energy_eV": 6.7, "electron_affinity_eV": 6.04, "ionisation_energy_hse06_eV": 7.42, "electron_affinity_hse06_eV": 5.33, "gap_at_face_eV": 0.19, "filled_surface_states_above_valence_top_eV": 0.25, "empty_surface_states_below_conduction_bottom_eV": 0.22, "tensile_surface_stress_averaged_over_directions_N_per_m": -1.1, "outer_atoms_move_out_from_slab_middle_A": {"Cu": -0.73}, "moment_within_spheres_of_topmost_atoms_μB": {"Cu": 0.6}, "their_moment_within_spheres_in_the_crystal_μB": {"Cu": 0.83}}, "ground_state": {"method": "r²SCAN", "program": "dft", "energy_above_hull_meV_per_atom": 66, "magnetic_order": "antiferromagnetic"}, "notes_on_the_results": {"notes": ["The remaining notes are on the crystal's structure and ground state.", "Without a U, the gap in r²SCAN of a compound with moments on an open d shell can be several times too narrow."]}, "run_times": {"this_property": ["The learned potential PET-OMat, first guess at the structure, which DFT may not use (10 atoms): 7 s on 4 vCPUs (AMD EPYC).", "The learned potential PET-OMat, screening and relaxations of candidate slabs, 3 runs (at most 96 atoms): from 57 s (1 face) to 4.5 min (13 faces) on 16 vCPUs (AMD EPYC), summing to 7.0 min.", "r²SCAN relaxation in a fixed cell, 8 runs (spin-polarised, cell with vacuum): from 21 s (50 atoms, 25 k-points, 4 steps) to 19 min (120 atoms, 20 k-points, 10 steps) on 16 vCPUs, summing to 34 min.", "r²SCAN single point, 10 runs (spin-polarised): from 15 s (30 atoms, 36 k-points, cell with vacuum) to 10 min (120 atoms, 48 k-points, cell with vacuum) on 16 vCPUs, summing to 37 min.", "r²SCAN single point, 2 runs (spin-polarised): 76 s (10 atoms, 288 k-points) and 82 s (30 atoms, 16 k-points, cell with vacuum) on 4 vCPUs (Intel Xeon).", "r²SCAN single point with band energies, 2 runs (spin-polarised, cell with vacuum): 52 s (50 atoms, 36 k-points, bands at 14 k-points) and 13 min (120 atoms, 48 k-points, bands at 17 k-points) on 16 vCPUs (Intel Xeon).", "r²SCAN single point with band energies, 2 runs (10 atoms, bands at 1 k-point, spin-polarised): 21 s (108 k-points) and 25 s (6×6×6 k-mesh) on 4 vCPUs (Intel Xeon).", "HSE06 single point with band energies (10 atoms, 108 k-points, bands at 8 k-points, spin-polarised): 45 s on 16 vCPUs (Intel Xeon).", "HSE06 single point (80 atoms, 9 k-points, spin-polarised, cell with vacuum): 27 min on 32 vCPUs (Intel Xeon).", "HSE06 single point, 2 runs (30 atoms, spin-polarised, cell with vacuum): 6.0 min (16 k-points) and 11 min (20 k-points) on 16 vCPUs (Intel Xeon).", "Together these used 44 vCPU-hours.", "These runs were for 3 cuts of its faces together."]}}